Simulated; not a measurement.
{"material": "Al0.67Sc0.33N with Zn on 8.33% of the cation sites and Si on 8.33% of the cation sites, stress-free", "wanted": "its permittivity, stiffness and piezoelectric constants", "series": ["Wurtzites with 4 Zn on cation sites and 4 Si on cation sites, in a cell of 48 formula units, stress-free: the host changes", "Al0.67Sc0.33N with 4 X on cation sites and 4 Si on cation sites, in a cell of 48 formula units, stress-free: the element X changes", "Al0.67Sc0.33N with 4 Zn on cation sites and 4 X on cation sites, in a cell of 48 formula units, stress-free: the element X changes", "Al0.67Sc0.33N with n Zn on cation sites and n Si on cation sites, in a cell of 48 formula units, stress-free: the number n changes"], "method": "Plane-wave PAW DFT in our DFT code, at 0 K, in a neutral periodic cell of 48 formula units, Al24Sc16Si4Zn4N48, with a smooth cutoff centred at 570 eV (510 in HSE06). Structures were searched with the learned potential PET-MAD, and relaxed on the forces of r²SCAN+rVV10. The cations are in one fixed quasi-random arrangement. The cell's a and c are relaxed, and it keeps its hexagonal shape. Values in r²SCAN, PBEsol, LDA and HSE06 are each relaxed again in that functional, on its own lattice. Gaps are between the last filled and the first empty level on four k-points that include Γ, after a search for lower electronic states. Optical permittivities and Born charges are by perturbation theory, on k-points that our DFT code refines. The ions' harmonic response, the stiffness and the Berry phases are by finite differences on the k-point (¼, ¼, ¼), and in HSE06 on those four points.", "definitions": "Permittivities are relative and at fixed strain, stiffnesses are at fixed field, and piezoelectric constants are the proper ones. All are those of one domain, with no part from moving walls, hopping defects or a change of phase. Axis 3 is c, from a cation to the anion that it bonds along c, and the tensors are averaged about it. d33f = e33/C33 and e31f = e31 − e33·C13/C33 are a clamped film's, kt² = e33²/(e33² + ε₀·ε33·C33), and the sound speed is the longitudinal one at open circuit. The effective polar frequency is that at which one vibration with all the Born charges' strength would give the ions' part of the permittivity. The shifts are means along axis 3, for a field or a strain along it, and linearity is tested only there. Coordinations are Hoppe's effective ones.", "known_errors": ["Mean errors of r²SCAN+rVV10 against measurements at room temperature, with marks that were set beforehand: undoped wurtzites' stiffness, 5% on 15 values (mark 10%); undoped wurtzites' piezoelectric constants, 17% on 6 values (mark 20%); undoped wurtzites' static permittivity, 8% on 5 values (mark 15%); AlScN's stiffness, 5% on 14 values (mark 10%) and 8% on 6 changes with doping (mark 50%); AlScN's piezoelectric constants e, 10% on 11 values (mark 20%) and 22% on 2 changes with doping (mark 50%); AlScN's piezoelectric constants d, 13% on 7 values (mark 30%); d33 in wurtzite alloys other than AlScN, 57% on 4 values (mark 30%), which misses; their gain in d33, 37% on 6 changes with doping (mark 50%); AlN alloys' coupling, 36% on 7 values (mark 30%) and 65% on 2 changes with doping (mark 50%), which misses; AlN alloys' sound speed, 6% on 5 values (mark 7%) and 20% on 3 changes with doping (mark 50%); AlN alloys' static permittivity, 19% on 8 values (mark 20%); wurtzites' optical permittivity, 12% on 11 values (mark 10%) and 37% on 5 changes with doping (mark 50%), which misses.", "For AlN and its alloys alone, the sizes were off by these amounts: static permittivity −35 to +15% (9 values); constants e −13 to +24% (14 values); constants d −22 to +28% (9 values); coupling −4 to +94% (7 values); stiffness −16 to +14% (19 values); optical permittivity −6 to −3% (3 values).", "Most alloys' measured values are films' or resonators', and laboratories differ by up to about half, so that error may not all be the method's. Strained films, GaN's piezoelectric constants and hosts other than AlN, GaN and ZnO weren't checked against measurements.", "Against denser k-meshes, in three alloys, the semilocal permittivities, stiffnesses and e33 moved by 0.2% at most, and the shears' e by under 2%.", "In 8 polar cells VASP, along our DFT code's patterns of shifts, differed on average by 12.6% in the ions' part of ε33, 1.2% in e33 and 0.3% in C33.", "In 12 nitride alloys, the standard deviation between two or three quasi-random arrangements was 0 to 8% in e33, 1 to 12% in d33f and 0 to 5% in ε33."], "phases": {"wurtzite": {"static_permittivity_33": {"r²SCAN+rVV10": 13.83, "r²SCAN": 13.75, "PBEsol": 14.97, "LDA": 14.9, "HSE06": 13.57}, "static_permittivity_11": {"r²SCAN+rVV10": 9.88, "r²SCAN": 9.93, "PBEsol": 10.46, "LDA": 10.25, "HSE06": 9.65}, "optical_permittivity_33": {"r²SCAN+rVV10": 5.4, "r²SCAN": 5.37, "PBEsol": 5.93, "LDA": 5.87, "HSE06": 5.09}, "optical_permittivity_11": {"r²SCAN+rVV10": 5.14, "r²SCAN": 5.12, "PBEsol": 5.6, "LDA": 5.56, "HSE06": 4.86}, "e33_C_per_m2": {"r²SCAN+rVV10": 2.51, "r²SCAN": 2.37, "PBEsol": 2.69, "LDA": 2.91, "HSE06": 2.48}, "e31_C_per_m2": {"r²SCAN+rVV10": -0.71, "r²SCAN": -0.68, "PBEsol": -0.74, "LDA": -0.79, "HSE06": -0.69}, "e15_C_per_m2": {"r²SCAN+rVV10": -0.28, "r²SCAN": -0.26, "PBEsol": -0.28, "LDA": -0.29, "HSE06": -0.26}, "d33_pm_per_V": {"r²SCAN+rVV10": 22.6, "r²SCAN": 20.0, "PBEsol": 29.6, "LDA": 34.1, "HSE06": 21.9}, "d31_pm_per_V": {"r²SCAN+rVV10": -8.2, "r²SCAN": -7.3, "PBEsol": -10.7, "LDA": -12.2, "HSE06": -7.9}, "d15_pm_per_V": {"r²SCAN+rVV10": -3.0, "r²SCAN": -2.8, "PBEsol": -3.2, "LDA": -3.2, "HSE06": -2.7}, "d33f_pm_per_V": {"r²SCAN+rVV10": 12.11, "r²SCAN": 11.15, "PBEsol": 14.59, "LDA": 15.75, "HSE06": 11.97}, "e31f_C_per_m2": {"r²SCAN+rVV10": -2.31, "r²SCAN": -2.1, "PBEsol": -2.63, "LDA": -2.98, "HSE06": -2.25}, "thickness_coupling_kt2_percent": {"r²SCAN+rVV10": 19.9, "r²SCAN": 17.8, "PBEsol": 22.9, "LDA": 25.8, "HSE06": 19.8}, "C33_GPa": {"r²SCAN+rVV10": 207, "r²SCAN": 212, "PBEsol": 185, "LDA": 185, "HSE06": 207}, "C11_GPa": {"r²SCAN+rVV10": 300, "r²SCAN": 299, "PBEsol": 285, "LDA": 299, "HSE06": 303}, "C12_GPa": {"r²SCAN+rVV10": 147, "r²SCAN": 142, "PBEsol": 144, "LDA": 154, "HSE06": 144}, "C13_GPa": {"r²SCAN+rVV10": 132, "r²SCAN": 128, "PBEsol": 130, "LDA": 139, "HSE06": 130}, "C44_GPa": {"r²SCAN+rVV10": 93, "r²SCAN": 93, "PBEsol": 88, "LDA": 92, "HSE06": 96}, "sound_speed_along_c_km_per_s": {"r²SCAN+rVV10": 8.45, "r²SCAN": 8.46, "PBEsol": 8.12, "LDA": 8.18, "HSE06": 8.45}, "gap_eV": {"r²SCAN+rVV10": 2.77, "r²SCAN": 2.79, "PBEsol": 2.41, "LDA": 2.36, "HSE06": 3.76}, "lattice_constants_A": {"r²SCAN+rVV10": [3.255, 5.019], "r²SCAN": [3.258, 5.037], "PBEsol": [3.259, 5.003], "LDA": [3.236, 4.948], "HSE06": [3.258, 5.022]}, "what_explains_them_in_r²SCAN+rVV10": {"c_over_a": 1.542, "mean_u": 0.3929, "least_and_most_buckling_of_a_column_A": [0.35, 0.66], "volume_per_cation_site_A3": 23.03, "density_g_per_cm3": 3.625, "by_element": {"Al": {"coordination": 3.9, "bond_A": 1.9, "bader_charge_e": 2.49, "born_charge_11_33_e": [2.67, 2.77], "shift_against_N_pm_per_MV_per_cm": 0.31, "shift_against_N_pm_per_percent_of_strain": 1.17}, "Sc": {"coordination": 3.9, "bond_A": 2.071, "bader_charge_e": 1.88, "born_charge_11_33_e": [3.02, 3.29], "shift_against_N_pm_per_MV_per_cm": 0.47, "shift_against_N_pm_per_percent_of_strain": 2.29}, "Si": {"coordination": 3.9, "bond_A": 1.784, "bader_charge_e": 3.13, "born_charge_11_33_e": [3.21, 3.43], "shift_against_N_pm_per_MV_per_cm": 0.19, "shift_against_N_pm_per_percent_of_strain": 0.59}, "Zn": {"coordination": 3.9, "bond_A": 2.04, "bader_charge_e": 1.09, "born_charge_11_33_e": [1.84, 2.0], "shift_against_N_pm_per_MV_per_cm": 0.34, "shift_against_N_pm_per_percent_of_strain": 0.73}, "N": {"coordination": 3.6, "bond_A": 1.931, "bader_charge_e": -2.22, "born_charge_11_33_e": [-2.76, -2.93]}}, "largest_shear_stress_that_the_held_shape_leaves_GPa": 0.5, "effective_polar_frequency_11_33_per_cm": [595, 473], "ions'_part_of_the_permittivity_33": {"linear": 8.43, "between fields of ±1 MV/cm": 8.43}, "with_the_ions_clamped": {"e33_C_per_m2": -0.59, "C33_GPa": 373}, "ions'_part_of_e33_C_per_m2": {"linear": 3.1, "between strains of ±0.5%": 3.11}}}}, "changes": {"from": "AlN with Sc on 33.3% of the cation sites, stress-free", "the wurtzite phase's static permittivity along c": {"r²SCAN+rVV10": 0.9, "r²SCAN": 0.86, "PBEsol": 1.06, "LDA": 1.14, "HSE06": 0.79, "methods_agree_on_the_sign": "yes"}, "the wurtzite phase's e33, in C/m²": {"r²SCAN+rVV10": -0.01, "r²SCAN": -0.04, "PBEsol": 0.0, "LDA": 0.06, "HSE06": -0.05, "methods_agree_on_the_sign": "no"}, "the wurtzite phase's d33 with its plane clamped, in pm/V": {"r²SCAN+rVV10": 0.05, "r²SCAN": -0.17, "PBEsol": 0.07, "LDA": 0.46, "HSE06": -0.2, "methods_agree_on_the_sign": "no"}, "the wurtzite phase's thickness coupling kt², in %": {"r²SCAN+rVV10": -1.1, "r²SCAN": -1.5, "PBEsol": -1.1, "LDA": -0.6, "HSE06": -1.6, "methods_agree_on_the_sign": "yes"}, "the wurtzite phase's C33, in GPa": {"r²SCAN+rVV10": -2, "r²SCAN": -1, "PBEsol": 0, "LDA": -2, "HSE06": -1, "methods_agree_on_the_sign": "too close to tell"}}, "r²SCAN+rVV10_structure_of_the_wurtzite_phase": {"cell_A": [[9.766, 0.0, 0.0], [0.0, 11.276, 0.0], [0.0, 0.0, 10.038]], "fractional_positions": {"Al": "0.0012 0.0085 0.0020; 0.1656 0.2417 0.9990; 0.9989 0.1622 0.2498; 0.9962 0.0072 0.5034; 0.9914 0.1694 0.7533; 0.1607 0.9278 0.2579; 0.9899 0.4897 0.5100; 0.9948 0.6698 0.7395; 0.1605 0.9209 0.7512; 0.3303 0.1705 0.2601; 0.5037 0.4109 0.2621; 0.5094 0.2530 0.5001; 0.3363 0.4959 0.0039; 0.5007 0.7457 0.9958; 0.5112 0.9182 0.2576; 0.5157 0.7457 0.5038; 0.5092 0.9108 0.7472; 0.8343 0.2442 0.9995; 0.6684 0.1617 0.2592; 0.8299 0.2517 0.5033; 0.6707 0.1649 0.7505; 0.8380 0.9226 0.2561; 0.6781 0.5033 0.5021; 0.8369 0.9222 0.7489", "Sc": "0.1573 0.4094 0.2432; 0.9953 0.4960 0.9832; 0.1593 0.7540 0.0064; 0.1562 0.7553 0.4867; 0.3344 0.9966 0.0063; 0.5012 0.2545 0.0047; 0.3408 0.9982 0.4849; 0.3321 0.1621 0.7366; 0.5040 0.4200 0.7398; 0.3424 0.6717 0.2463; 0.3249 0.4934 0.4898; 0.3288 0.6694 0.7445; 0.6697 0.9986 0.9909; 0.8285 0.4115 0.2490; 0.8352 0.7546 0.9868; 0.6747 0.6696 0.2473", "Si": "0.1529 0.2541 0.5047; 0.1595 0.4094 0.7559; 0.8331 0.4120 0.7557; 0.6774 0.6696 0.7555", "Zn": "0.9944 0.6698 0.2613; 0.6737 0.9987 0.5045; 0.6605 0.4980 0.0004; 0.8319 0.7551 0.4993", "N": "0.0012 0.0052 0.1920; 0.1648 0.2329 0.1877; 0.0045 0.1752 0.4482; 0.1413 0.3992 0.4511; 0.9994 0.0101 0.6925; 0.1448 0.2625 0.6853; 0.0005 0.1712 0.9403; 0.1776 0.4025 0.9319; 0.9947 0.5025 0.1830; 0.1681 0.7662 0.2163; 0.9955 0.6456 0.4685; 0.1530 0.9349 0.4428; 0.9972 0.4829 0.7110; 0.1520 0.7596 0.7009; 0.0026 0.6635 0.9244; 0.1556 0.9278 0.9396; 0.3386 0.0055 0.2247; 0.4986 0.2464 0.2176; 0.3164 0.1929 0.4598; 0.5149 0.4161 0.4598; 0.3368 0.9817 0.6968; 0.5138 0.2436 0.6893; 0.3259 0.1686 0.9407; 0.4877 0.4217 0.9368; 0.3416 0.4869 0.2003; 0.5069 0.7661 0.1810; 0.3464 0.6703 0.4620; 0.5113 0.9006 0.4428; 0.3002 0.4864 0.6965; 0.5281 0.7414 0.6943; 0.3373 0.6581 0.9581; 0.4974 0.9009 0.9328; 0.6686 0.0031 0.2018; 0.8342 0.2340 0.1890; 0.6702 0.1760 0.4459; 0.8318 0.4120 0.4577; 0.6701 0.0010 0.7129; 0.8316 0.2602 0.6952; 0.6756 0.1740 0.9366; 0.8240 0.4003 0.9266; 0.6528 0.4917 0.1987; 0.8402 0.7678 0.1897; 0.6651 0.6585 0.4498; 0.8473 0.9253 0.4422; 0.6999 0.5123 0.6972; 0.8255 0.7509 0.7158; 0.6554 0.6651 0.9276; 0.8515 0.9296 0.9346"}}, "run_times": ["one phase's search with PET-MAD, and its r²SCAN+rVV10 relaxations in our DFT code, 2 runs (96 atoms): 193 to 382 s each on 8 vCPUs (Intel Xeon).", "r²SCAN+rVV10 relaxations and responses to fields and strains, for 1 phase, in our DFT code (96 atoms): 633 s on 16 vCPUs (AMD EPYC).", "the phases relaxed again in r²SCAN, in our DFT code, with steps from PET-MAD (96 atoms): 75 s on 8 vCPUs (Intel Xeon).", "r²SCAN relaxations and responses to fields and strains, for 1 phase, in our DFT code (96 atoms): 563 s on 16 vCPUs (AMD EPYC).", "the phases relaxed again in PBEsol, in our DFT code, with steps from PET-MAD (96 atoms): 117 s on 8 vCPUs (Intel Xeon).", "PBEsol relaxations and responses to fields and strains, for 1 phase, in our DFT code (96 atoms): 414 s on 16 vCPUs (Intel Xeon 6975P-C).", "the phases relaxed again in LDA, in our DFT code, with steps from PET-MAD (96 atoms): 33 s on 8 vCPUs (AMD EPYC).", "LDA relaxations and responses to fields and strains, for 1 phase, in our DFT code (96 atoms): 315 s on 16 vCPUs (Intel Xeon).", "HSE06 relaxations and responses to fields and strains, for 1 phase, in our DFT code (96 atoms): 7,861 s on 16 vCPUs (Intel Xeon)."]}